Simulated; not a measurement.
{"formula": "Sr2TiO4", "space_group": "I4/mmm", "property": "point defect", "of": {"defect": "Cl on O's site", "site": ["O", "4e", 0, 0, 0.1579]}, "method": {"name": "r²SCAN supercell at one k-point, searched from several starting structures in PBEsol, relaxed in VASP, given its energies by single points in our DFT code, corrected for its size, and set against HSE06's band edges", "program": "VASP 6.6.1 for the supercells' structures, with our DFT code for their energies, our DFT code for the band edges and the permittivity, and pydefect 0.10.1 for the correction", "known_error": "Twenty donors' levels were 0.15 eV from measured ones on average, but the seven deeper than 0.1 eV were 0.4 off and the worst 1.4; formation energies were 0.5 eV off for Schottky and Frenkel pairs, nearly all in halides, and a like calculation of neutral oxygen vacancies was 0.8 eV off. All those tests but the oxygen vacancies' had VASP's energies for the supercells, and not our DFT code's. The cells weren't relaxed again in our DFT code, which would usually change the energies only slightly."}, "notes": ["Only the nearest neighbours are listed, so longer bonds may be left out. In such a compound of Ti, HSE06's gap may be too wide as well as too narrow, and the levels' depths err with it. The edges' error also passes into the formation energies of charged states, and of those with a shallow or localised carrier.", "The remaining notes are on the crystal's structure and ground state.", "The gap in r²SCAN is typically 20 to 30% too narrow, by our tests."], "caution": "Some of these results are doubtful; see the notes after them.", "structure": {"cell": {"a": 3.889, "c": 12.584}, "sites": [["Sr", "4e", 0, 0, 0.3547], ["Ti", "2a", 0, 0, 0], ["O", "4c", 0, 0.5, 0], ["O", "4e", 0, 0, 0.1579]], "relaxed_in": "r²SCAN", "starting_structure": "a measured one from the Crystallography Open Database"}, "values": {"host_band_gap_eV": 3.52, "stable_charges": [1, 0], "further_charges_may_be_stable": true, "transition_levels": [{"charges": "+1/0", "above_valence_band_eV": 3.52, "below_conduction_band_eV": 0.0, "kind": "shallow donor"}], "formation_energy_with_fermi_level_at_valence_band_top_eV": {"+1": -2.56, "0": 0.96}, "formation_energy_with_fermi_level_in_mid_gap_eV": -0.8, "growth_for_these_energies": {"favours_the_defect": "most", "chemical_potentials_from_elements_at_0_K_eV": {"Cl": -4.05, "O": -5.5}, "in_equilibrium_with": ["solid Ti₂O from the Materials Project", "solid Sr₄OCl₆ from the Materials Project"]}}, "ground_state": {"method": "r²SCAN", "program": "our DFT code", "energy_above_hull_meV_per_atom": 0, "magnetic_order": "none"}, "notes_on_the_results": {"notes": ["Charges from +1 to −1 were calculated, in a supercell of 63 atoms whose images lie 10.4 Å apart. There, at one mean-value k-point, away from Γ, VASP relaxed eight defect structures with PBEsol, and then, with r²SCAN, the best at each charge that the defect held. A relaxation stops, often at its first step in the second functional, once it is predicted to gain under 4 meV more in the first or 8 meV in the second, and that gain is counted. One that runs out of steps may have up to 50 meV left. The size correction (after Kumagai and Oba) uses a static permittivity of 19 to 80 by axis. Of two sites it is on the one that is lowest at a charge of +1, by 2.68 eV in PBEsol. Its other charges were started only there, and on another site its levels may differ.", "Aligned by the mean electrostatic potential, HSE06's valence-band top lies 0.70 eV below r²SCAN's, and its conduction-band bottom 0.41 eV above r²SCAN's, whose gap is 2.41 eV with the supercell's settings. Unless it is said below, a deep level stays put while those edges move, so its depth changes by that edge's shift.", "The formation energies and levels are from single points in our DFT code with r²SCAN, at the same k-point, on the structures that VASP relaxed: the perfect cell's and the defect's at a charge of +1. The elements' energies are our DFT code's too, as the chemical potentials are. The structures, the spins, the orbitals that decide which states count and the band masses are VASP's. So are r²SCAN's own gap and band edges above.", "The level (+1/0) is shallow: no deeper state of its electron was found by a search that began in PBEsol, and a hydrogen-like model with a calculated band mass of 0.66 free-electron masses binds it by under 0.01 eV.", "At a charge of +1, it has 1 Ti at 2.51 Å, 5 Sr at 2.59 to 2.89 Å and 4 O at 2.93 to 2.96 Å, where O had 1 Ti at 1.99 Å, 5 Sr at 2.48 to 2.75 Å and 4 O at 2.78 Å.", "At a charge of −1 the extra electrons spread widely from each of the search's usual starting structures that settled in PBEsol, whose conduction band lies too low. So three distorted starting structures were relaxed again at a k-point where that band lies 0.34 eV higher. None gave a settled structure with those electrons localised in the gap. A DX centre isn't ruled out.", "Cl₂ and O₂ are taken as no richer than at 1000 K and 1 bar, and all else is at 0 K. With the Fermi level less than 2.56 eV above the valence-band top its energy is below zero, so it would form until it had pushed the Fermi level back.", "The remaining notes are on the crystal's structure and ground state.", "Learned potentials relaxed some other structures of this formula and put them higher, and DFT didn't calculate them, so one may still be lower."]}, "run_times": {"this_property": ["Our DFT code, r²SCAN single point, 3 runs: from 4 s (7 atoms, 100 k-points) to 41 s (63 atoms, 1 k-point) on 4 vCPUs (Intel Xeon), summing to 66 s.", "Our DFT code, HSE06 single point with band energies (7 atoms, 147 k-points, bands at 4 k-points): 29 s on 16 vCPUs (AMD EPYC).", "Our DFT code, r²SCAN single point with band energies (7 atoms, 243 k-points, bands at 4 k-points): 5 s on 4 vCPUs (AMD EPYC).", "Our DFT code, r²SCAN DFPT Γ-point phonons, permittivity and Born charges with their ground state (7 atoms, 147 k-points, further k-points of its own for the field's response): 22 s on 4 vCPUs (Intel Xeon 6975P-C).", "pydefect, finite-size charge corrections, 8 runs: 2 to 3 s each on 4 vCPUs (AMD EPYC), summing to 17 s.", "Its runs, timed or not, include those on the perfect crystal, and any on an element, but not those behind its hull of competing phases."]}}